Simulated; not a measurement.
{"material": "amorphous Ge₃₅Sn₁₂S₅₃", "nominal_atomic_percent": {"Ge": 35.0, "S": 53.0, "Sn": 12.0}, "how_its_cells_were_made": "A learned potential (a NEP) cooled 6 melts of about 100 atoms (starting temperature 1200 K) at 0.7 K/ps, under 0.3 GPa, and another, PET-MAD, annealed them. VASP, in r²SCAN+rVV10 without spin, then relaxed each glass's atoms and volume at 0 K. The melts were cooled under a load, which was chosen to bring six trial glasses near their measured densities. So fast a quench leaves more disorder than a real glass has, and the composition may really crystallise or unmix.", "cell": "Number 6 of 6. One cell's values scatter about the glass's.", "atoms_in_the_cell": {"Ge": 35, "S": 53, "Sn": 12}, "structure": {"method": "A learned potential's quench, last relaxed in r²SCAN+rVV10 by our DFT code.", "cubic_cell_side_angstrom": 13.483, "positions_angstrom": {"Ge": [[0.17, 8.54, 4.25], [2.41, 4.85, 4.02], [3.59, 12.17, 6.44], [11.73, 10.13, 6.43], [11.4, 10.61, 1.94], [8.98, 3.57, 2.81], [4.09, 11.59, 10.74], [4.78, 8.25, 6.32], [9.84, 2.73, 8.66], [0.56, 7.17, 10.72], [1.39, 8.98, 7.86], [7.94, 12.29, 12.49], [12.88, 11.49, 10.27], [10.56, 4.75, 11.66], [8.68, 10.8, 4.71], [0.57, 4.85, 13.45], [5.54, 10.66, 6.45], [11.13, 13.03, 12.67], [10.96, 6.39, 9.64], [2.5, 3.32, 0.51], [4.03, 7.79, 2.86], [4.11, 2.16, 6.93], [8.85, 1.31, 5.54], [4.86, 2.57, 3.57], [1.84, 9.99, 1.28], [5.56, 6.43, 13.35], [12.14, 3.42, 4.79], [1.42, 11.27, 6.97], [1.02, 13.2, 0.0], [6.06, 9.04, 11.36], [4.84, 4.18, 0.35], [5.71, 13.2, 4.14], [12.52, 5.09, 1.9], [3.05, 5.22, 8.87], [9.47, 4.88, 0.51]], "S": [[5.99, 0.81, 2.27], [5.35, 7.08, 4.49], [2.58, 6.27, 2.16], [1.48, 6.76, 12.72], [0.17, 1.84, 5.16], [9.2, 0.48, 13.29], [6.28, 10.98, 4.2], [2.18, 3.4, 7.62], [11.24, 8.48, 4.73], [8.88, 7.57, 9.78], [6.63, 0.64, 5.93], [3.97, 0.08, 8.15], [8.81, 11.32, 10.7], [0.61, 5.56, 9.18], [12.0, 7.9, 11.06], [11.44, 3.16, 2.44], [2.5, 1.32, 12.89], [5.06, 6.92, 11.21], [5.38, 10.02, 9.39], [8.84, 4.51, 7.63], [8.98, 5.49, 4.09], [12.54, 0.71, 0.52], [0.5, 12.72, 8.41], [11.95, 2.89, 8.07], [5.79, 4.3, 2.36], [5.87, 13.01, 12.05], [9.65, 12.83, 4.5], [8.69, 10.38, 7.05], [7.83, 6.25, 12.93], [7.67, 10.85, 0.68], [12.86, 8.24, 7.4], [1.21, 11.69, 11.93], [2.63, 7.59, 6.58], [5.66, 3.2, 8.46], [11.0, 6.55, 1.16], [3.01, 4.05, 11.02], [2.45, 2.76, 2.71], [1.96, 8.8, 10.02], [9.37, 2.92, 10.82], [11.28, 10.85, 13.11], [0.18, 10.98, 5.08], [5.6, 8.15, 1.28], [3.5, 13.27, 4.5], [13.48, 5.34, 3.98], [11.79, 0.05, 10.64], [1.5, 12.3, 1.99], [6.2, 3.12, 12.4], [3.05, 9.67, 3.38], [13.2, 9.1, 1.97], [4.19, 9.91, 12.41], [12.65, 3.72, 12.11], [6.15, 6.94, 7.63], [9.09, 0.8, 7.91]], "Sn": [[8.62, 7.78, 7.25], [12.5, 12.95, 3.02], [9.45, 8.79, 2.84], [10.68, 5.58, 6.0], [0.87, 2.86, 9.9], [4.55, 2.05, 10.63], [8.85, 9.09, 12.1], [7.1, 5.07, 10.53], [5.15, 11.58, 0.79], [6.97, 12.04, 8.49], [12.09, 0.54, 6.85], [6.53, 4.5, 6.36]]}}, "density": {"method": "The volume that VASP's r²SCAN+rVV10 gave after the learned potential's quench.", "known_error": "It was about 4% under the measured density in 32 chalcogenide glasses and films.", "g_per_cm3": 3.84}, "thermal_conductivity": {"method": "Calculated by the harmonic theory of Allen and Feldman, in r²SCAN+rVV10 without spin, by our plane-wave PAW DFT code. That relaxed the cell's atoms again at its volume, to 0.003 eV/Å, and found its force constants by perturbation theory, at 300 eV and Γ. They were interpolated to 4×4×4 wavevectors, with the long-ranged forces of the Born charges. A mode's diffusivity sums its couplings to the others by the heat flux, and we gave that sum's delta function a Gaussian's standard deviation of 0.53 meV, which is four spacings of the lower half of the modes. The modes have Bose–Einstein statistics, and the structure is frozen at every temperature. Anharmonicity, the long free paths of sound waves, any electrons' heat and a film's interfaces are left out.", "known_error": "It usually reads low, and it failed its check on changes. For about 35 chalcogenide glasses and films at room temperature, it gave a median of about 0.75 of the measured value, and 0.6 to 1.15 for eight in ten. Most bulk selenides read about 0.7, as did Ge₂Sb₂Te₅, the best-measured film, while one laboratory's films and two Te-rich glasses mostly read high. It followed the changes among bulk Ge–Ga–Se glasses, but among like tellurides it did worse than assuming none. Other temperatures are unchecked, and many such glasses soften or crystallise below 600 K.", "at_300_k_w_per_m_k": 0.234, "along_x_y_and_z_at_300_k_w_per_m_k": [0.25, 0.214, 0.238], "by_temperature_w_per_m_k": {"100 K": 0.187, "150 K": 0.212, "200 K": 0.224, "250 K": 0.23, "300 K": 0.234, "400 K": 0.239, "500 K": 0.241, "600 K": 0.242}}, "dielectric_response": {"method": "Perturbation theory in r²SCAN+rVV10 by our DFT code, on one shifted k-point, with the ions' part from the harmonic modes at Γ. One soft mode can dominate that part in a cell.", "known_error": "These weren't checked against measurements, and defect levels in a quenched cell's gap can inflate them. In 99 chalcogenide cells the electronic constant was a median 6% above that of a method in VASP, and the static one 9%. In this cell, the program warned that the k-points may be too few for this response.", "electronic_dielectric_constant": 8.63, "static_dielectric_constant": 18.9, "mean_born_charges_e": {"Ge": 2.23, "S": -2.17, "Sn": 3.06}}, "run_times": ["r²SCAN+rVV10 relaxation, perturbation theory with a field and Allen–Feldman sums in our DFT code (100 atoms): 591 s on 16 vCPUs (Intel Xeon)."]}